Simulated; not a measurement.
{"formula": "Rb3Ba2UO6", "space_group": "C2/m", "property": "electric field gradients and quadrupole couplings", "method": {"name": "r²SCAN+U (U = 1 eV on uranium)", "program": "dft", "known_error": "In our tests on 74 crystals, none a known magnet or with a U, 83 quadrupole couplings lay typically 10% from the measured ones, but small ones can be far off, and in four salts with nearly degenerate d orbitals Fe's Mössbauer splittings were mostly 1.6 to 3 times too large."}, "notes": ["The gradients are for atoms at rest. Vzz is the tensor's principal value of largest size. A coupling is the size of eQVzz/h, for the isotope's tabulated quadrupole moment Q (Stone, IAEA, INDC(NDS)-0833, 2021). A site's number counts its element's sites in the structure's order.", "Spin–orbit coupling is left out, which can move the gradients at and beside U. In our tests it moved some heavy elements' by next to nothing, and Bi's in Bi₂Se₃ by over half.", "The gradients are those of the magnetic state, whose order, uneven filling of the orbitals or slight distortion can give a site a gradient or an asymmetry that the structure's symmetry forbids. Where it makes a site's atoms differ, the largest is given. An NQR line leaves out the hyperfine field of that order, which would split it.", "The remaining notes are on the crystal's structure and ground state.", "The ground state's moments on uranium are the spins alone, without the orbital moments that spin–orbit coupling brings. The real moments on uranium, and their order, may be quite different, or they may vanish.", "In our tests on UO₂, CeO₂ and CeF₃, the gap in r²SCAN+U was about 1 to 3 eV too narrow (against the measured gaps in Chen and Kaltsoyannis, J. Phys. Chem. C 126, 11426, 2022; Lukens et al., Chemical Science, 2023; and Itoh et al., Journal of Luminescence, 2009).", "With spin–orbit coupling a gap in r²SCAN+U is usually too narrow, so it needn't be nearer the real one than the gap without.", "r²SCAN+U can choose the wrong magnetic order, or give one to a crystal that really has none."], "caution": "The crystal's structure or ground state is in some doubt; see the notes after the results.", "values": {"sites": {"Rb1": {"Vzz_1e21_V_per_m2": -12.8, "asymmetry": 0.31, "Vzz_axis": "at 33° to its shortest bond (to O)", "isotope": "87Rb", "quadrupole_coupling_size_MHz": 41.3, "highest_NQR_line_MHz": 21.0}, "Rb2": {"Vzz_1e21_V_per_m2": -8.84, "asymmetry": 0.23, "Vzz_axis": "along c", "isotope": "87Rb", "quadrupole_coupling_size_MHz": 28.5, "highest_NQR_line_MHz": 14.4}, "Ba": {"Vzz_1e21_V_per_m2": 18.7, "asymmetry": 0.02, "isotope": "137Ba", "quadrupole_coupling_size_MHz": 107, "highest_NQR_line_MHz": 53.3}, "U": {"Vzz_1e21_V_per_m2": null}, "O1": {"Vzz_1e21_V_per_m2": 1.15, "asymmetry": 0.23, "isotope": "17O", "quadrupole_coupling_size_MHz": 0.711, "highest_NQR_line_MHz": 0.211}, "O2": {"Vzz_1e21_V_per_m2": 1.22, "asymmetry": 0.16, "isotope": "17O", "quadrupole_coupling_size_MHz": 0.753, "highest_NQR_line_MHz": 0.225}}}, "structure": {"cell": {"a": 6.618, "b": 11.459, "c": 6.842, "beta": 108.88}, "sites": [["Rb", "2a", 0, 0, 0], ["Rb", "4g", 0, 0.3361, 0], ["Ba", "4h", 0, 0.1668, 0.5], ["U", "2d", 0, 0.5, 0.5], ["O", "4i", 0.2861, 0, 0.6866], ["O", "8j", 0.2003, 0.362, 0.6869]], "relaxed_in": "r²SCAN+U (U = 1 eV on uranium)", "starting_structure": "a calculated one from the Alexandria database"}, "ground_state": {"method": "r²SCAN+U", "program": "dft", "energy_above_hull_meV_per_atom": 0, "magnetic_order": "ferromagnetic", "kind_of_order_is_decided_in_this_method": false}, "notes_on_the_results": {"notes": ["In 10²¹ V/m², Vzz comes out as +17.9 (asymmetry 0.01) at U. That isn't given as a value, since the f shell may be partly filled, and this calculation can't be relied on for which of its orbitals are filled.", "The remaining notes are on the crystal's structure and ground state.", "The magnetic order is undecided, since the lowest states are too close to rank with confidence.", "The electrons with a U may settle in several states, and this is the lowest that a search found in this cell."]}, "run_times": {"this_property": ["r²SCAN+U single point with electric field gradients (12 atoms, 192 k-points, spin-polarised): 12 s on 16 vCPUs (AMD EPYC)."]}}